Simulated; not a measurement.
{"formula": "GaSF", "space_group": "Pnnm", "property": "electric field gradients and quadrupole couplings", "method": {"name": "r²SCAN+rVV10", "program": "dft", "known_error": "In our tests on 74 crystals, 83 quadrupole couplings of various elements lay typically 10% from the measured ones, and within 25% four times in five, though small ones can be far off."}, "notes": ["The gradients are for atoms at rest. Vzz is the tensor's principal value of largest size. A coupling is the size of eQVzz/h, for the isotope's tabulated quadrupole moment Q (Stone, IAEA, INDC(NDS)-0833, 2021).", "The remaining notes are on the crystal's structure and ground state.", "The gap in r²SCAN+rVV10 is typically 20 to 30% too narrow, by our tests."], "values": {"sites": {"Ga": {"Vzz_1e21_V_per_m2": -3.73, "asymmetry": 0.78, "Vzz_axis": "at 18° to its shortest bond (to F)", "isotope": "69Ga", "quadrupole_coupling_size_MHz": 15.4, "highest_NQR_line_MHz": 8.46}, "S": {"Vzz_1e21_V_per_m2": -8.77, "asymmetry": 0.19, "isotope": "33S", "quadrupole_coupling_size_MHz": 14.7, "highest_NQR_line_MHz": 7.4}, "F": {"Vzz_1e21_V_per_m2": 12.2, "asymmetry": 0.05}}}, "structure": {"cell": {"a": 5.006, "b": 11.326, "c": 3.642}, "sites": [["Ga", "4g", 0.049, 0.1691, 0], ["S", "4g", 0.179, 0.6518, 0], ["F", "4g", 0.2158, 0.935, 0]], "relaxed_in": "r²SCAN+rVV10", "starting_structure": "a calculated one from the Open Quantum Materials Database"}, "ground_state": {"method": "r²SCAN+rVV10", "program": "dft", "energy_above_hull_meV_per_atom": 106, "magnetic_order": "none"}, "notes_on_the_results": {"notes": ["By Löwdin's projections, Ga's p orbital along the axis of Vzz holds 0.43 electrons, and the two across it 0.52 each on average. These counts move charge from anions to cations, so they compare only between sites with like neighbours, and to about 0.03 electron. In our tests an imbalance of under 0.2 electron followed the gradient poorly."]}, "run_times": {"this_property": ["r²SCAN+rVV10 single point with electric field gradients (12 atoms, 210 k-points): 28 s on 4 vCPUs (Intel Xeon).", "r²SCAN+rVV10 single point (12 atoms, 210 k-points): 37 s on 4 vCPUs (Intel Xeon).", "Together these used 4.3 vCPU-minutes."]}}